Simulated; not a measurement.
{"material": "amorphous La₀.₆Zn₀.₄O₁.₃ on GaN", "family": "amorphous insulators on GaN and silicon carbide", "design": {"channel": "GaN", "host": "La", "guest": "Zn", "share": 0.4, "nitrogen": 0}, "what": "one cell of amorphous La₀.₆Zn₀.₄O₁.₃", "formula": "La28Zn19O61", "method": "Quenched from the melt with the learned potential PET-MAD, which also gave the vibrations, and relaxed with its cell in r²SCAN (our DFT code). The gap with vibrations is from one snapshot, so its difference from the gap at rest is noisy. A gap is at Γ. It passes over one filled level for every 20 anions, and up to as many empty ones that are spread over fewer than ten atoms. The optical permittivity is from r²SCAN in VASP.", "check_against_measurements": {"summary": "Barriers for holes were compared with 18 photoemission values from three groups, mostly of simple oxides on GaN. A change of insulator within one group's values was 0.63 eV off, against 1.03 eV for predicting no change, but among the metal oxides alone it was hardly better than predicting no change. Barriers for electrons failed the same check (1.6 eV off, no better than no change), and oxynitrides, the interface's own dipole and the other properties are unchecked.", "properties": {"barrier for holes": {"bar": "missed, with an error in a change of 0.63 eV, where 0.5 was allowed and predicting no change gives 1.03", "least_change_taken_as_resolved": "0.65 eV"}}, "failed": {"barrier for electrons": "an error in a change of 1.63 eV, against a bar of 0.50 and 1.60 for predicting no change"}}, "caveats": ["The hybrid's gaps of these glasses can miss those of real films by about 2 eV either way. Silica's is 9.9 eV against a measured 8.9 (Afanas'ev and Stesmans, 2000), and MgO's barriers on GaN are 2.3 eV for holes and 0.1 for electrons, against a measured 1.2 and 2.8 (Supardan and colleagues, 2019)."], "caution": "Some of these results are doubtful; see the notes after them.", "quench_ps": 15.3, "partly_crystallised": false, "density_g_cm3": 5.881, "optical_permittivity_zz": 4.114, "gap_ev": {"r2scan": 3.004, "hse06": 4.081, "dielectric_dependent_pbe0": 4.749, "dielectric_dependent_pbe0_with_vibrations": 4.511}, "cations": {"La": {"anions_around": 6.464, "median_bond_angstrom": 2.463}, "Zn": {"anions_around": 3.947, "median_bond_angstrom": 1.984}}, "largest_force_left_ev_angstrom": 0.021, "structure_from_learned_potential": {"lattice_angstrom": [[12.001, 0.0, 0.0], [0.0, 12.001, 0.0], [0.0, 0.0, 12.001]], "sites_fractional": [["Zn", 0.1417, 0.0695, 0.8234], ["La", 0.645, 0.8401, 0.3763], ["Zn", 0.5506, 0.8163, 0.6031], ["O", 0.2907, 0.6529, 0.3804], ["La", 0.6291, 0.9251, 0.7956], ["O", 0.4321, 0.8486, 0.2611], ["La", 0.3582, 0.1314, 0.9518], ["Zn", 0.2762, 0.7892, 0.2769], ["O", 0.9867, 0.2036, 0.2039], ["O", 0.1619, 0.4245, 0.1305], ["O", 0.247, 0.0324, 0.7044], ["La", 0.4109, 0.1229, 0.6222], ["O", 0.0023, 0.3595, 0.7527], ["O", 0.5145, 0.7217, 0.4787], ["O", 0.1307, 0.5091, 0.5611], ["O", 0.4432, 0.4939, 0.1316], ["Zn", 0.5678, 0.171, 0.1346], ["Zn", 0.9602, 0.9321, 0.7504], ["La", 0.3739, 0.0496, 0.2935], ["La", 0.6184, 0.3825, 0.2951], ["La", 0.1088, 0.5661, 0.2654], ["La", 0.821, 0.2377, 0.0817], ["O", 0.6315, 0.3121, 0.0816], ["O", 0.7894, 0.5713, 0.918], ["Zn", 0.6996, 0.3184, 0.5716], ["O", 0.9197, 0.3836, 0.9897], ["O", 0.191, 0.9558, 0.9395], ["La", 0.4139, 0.4054, 0.7619], ["La", 0.9168, 0.2237, 0.395], ["O", 0.6978, 0.0578, 0.1294], ["O", 0.1643, 0.1881, 0.9322], ["O", 0.3182, 0.2975, 0.5963], ["O", 0.7988, 0.5388, 0.6761], ["O", 0.6213, 0.3878, 0.7104], ["O", 0.0051, 0.7272, 0.3626], ["Zn", 0.7072, 0.091, 0.2896], ["O", 0.6541, 0.5685, 0.2152], ["La", 0.3292, 0.584, 0.997], ["O", 0.4051, 0.557, 0.6256], ["La", 0.8267, 0.9097, 0.0608], ["La", 0.8301, 0.6332, 0.2786], ["O", 0.8057, 0.0635, 0.4293], ["O", 0.2517, 0.4786, 0.8378], ["O", 0.6103, 0.1831, 0.6015], ["O", 0.9694, 0.9024, 0.5847], ["La", 0.323, 0.8722, 0.7972], ["La", 0.0924, 0.7647, 0.996], ["O", 0.4615, 0.2039, 0.7974], ["O", 0.001, 0.0942, 0.7539], ["O", 0.7598, 0.2445, 0.2788], ["O", 0.3719, 0.3146, 0.998], ["La", 0.1548, 0.6191, 0.7202], ["Zn", 0.2076, 0.2282, 0.4831], ["O", 0.0108, 0.8966, 0.1367], ["O", 0.4881, 0.2289, 0.269], ["O", 0.222, 0.6934, 0.1508], ["O", 0.5744, 0.0261, 0.3613], ["O", 0.2452, 0.7165, 0.879], ["O", 0.0665, 0.1611, 0.5209], ["O", 0.4679, 0.95, 0.9098], ["Zn", 0.0556, 0.8466, 0.2776], ["La", 0.5317, 0.8927, 0.0849], ["Zn", 0.8266, 0.9769, 0.5708], ["O", 0.2373, 0.1654, 0.1816], ["La", 0.3445, 0.3389, 0.2011], ["La", 0.4616, 0.6318, 0.2663], ["La", 0.1582, 0.9598, 0.5338], ["O", 0.8625, 0.2978, 0.5729], ["O", 0.4487, 0.0667, 0.108], ["O", 0.7467, 0.217, 0.8609], ["O", 0.91, 0.0823, 0.998], ["O", 0.6733, 0.9185, 0.5548], ["O", 0.2511, 0.7881, 0.6193], ["La", 0.6324, 0.6214, 0.0162], ["Zn", 0.3534, 0.7038, 0.5283], ["La", 0.1098, 0.371, 0.921], ["Zn", 0.8626, 0.1086, 0.8419], ["O", 0.4706, 0.7109, 0.0632], ["O", 0.9712, 0.6341, 0.1304], ["O", 0.4427, 0.4586, 0.3523], ["Zn", 0.6173, 0.2286, 0.769], ["O", 0.4698, 0.9334, 0.6729], ["O", 0.8022, 0.9902, 0.7397], ["O", 0.0274, 0.6052, 0.8812], ["O", 0.6443, 0.7402, 0.7161], ["O", 0.7309, 0.8093, 0.2054], ["La", 0.8453, 0.6991, 0.7799], ["La", 0.6226, 0.5707, 0.5967], ["La", 0.8149, 0.3993, 0.8098], ["Zn", 0.0006, 0.2297, 0.6566], ["O", 0.9448, 0.4808, 0.3475], ["O", 0.9471, 0.8438, 0.8832], ["O", 0.297, 0.0879, 0.4672], ["O", 0.6825, 0.822, 0.9588], ["O", 0.5057, 0.5129, 0.9067], ["O", 0.6857, 0.4393, 0.4672], ["La", 0.0941, 0.0708, 0.0849], ["La", 0.9417, 0.4922, 0.546], ["O", 0.1901, 0.9156, 0.334], ["O", 0.9791, 0.6722, 0.6397], ["La", 0.3006, 0.4602, 0.486], ["Zn", 0.1148, 0.2921, 0.2212], ["Zn", 0.6448, 0.0711, 0.5005], ["Zn", 0.5134, 0.3887, 0.011], ["Zn", 0.9299, 0.5465, 0.0035], ["Zn", 0.9319, 0.7565, 0.5085], ["O", 0.782, 0.708, 0.4537], ["O", 0.194, 0.338, 0.3581]]}, "structure_after_r2scan": {"lattice_angstrom": [[12.115, 0.04, -0.022], [0.04, 12.073, 0.252], [-0.022, 0.252, 11.796]], "sites_fractional": [["Zn", 0.142, 0.0732, 0.8226], ["La", 0.6512, 0.8427, 0.3799], ["Zn", 0.5479, 0.8138, 0.6044], ["O", 0.2969, 0.6528, 0.3833], ["La", 0.6302, 0.9239, 0.7898], ["O", 0.427, 0.85, 0.2572], ["La", 0.3564, 0.1357, 0.9529], ["Zn", 0.2733, 0.7874, 0.2779], ["O", 0.9903, 0.2034, 0.2026], ["O", 0.1653, 0.426, 0.1211], ["O", 0.2467, 0.035, 0.7043], ["La", 0.4101, 0.1262, 0.6202], ["O", 0.996, 0.3652, 0.7447], ["O", 0.5176, 0.7235, 0.4778], ["O", 0.1333, 0.5177, 0.5569], ["O", 0.4502, 0.4904, 0.1299], ["Zn", 0.5726, 0.1705, 0.1345], ["Zn", 0.9604, 0.9331, 0.7522], ["La", 0.3783, 0.0459, 0.2937], ["La", 0.6156, 0.3835, 0.2886], ["La", 0.1051, 0.5537, 0.2693], ["La", 0.822, 0.2324, 0.0806], ["O", 0.6358, 0.3124, 0.0761], ["O", 0.789, 0.5681, 0.9214], ["Zn", 0.6969, 0.3207, 0.5675], ["O", 0.9204, 0.3792, 0.9891], ["O", 0.1912, 0.9572, 0.9437], ["La", 0.4131, 0.4046, 0.7663], ["La", 0.9177, 0.2416, 0.3922], ["O", 0.7012, 0.0566, 0.1332], ["O", 0.1632, 0.1901, 0.9293], ["O", 0.3149, 0.2971, 0.5976], ["O", 0.798, 0.5404, 0.6785], ["O", 0.6201, 0.3873, 0.7074], ["O", 0.0034, 0.7133, 0.3664], ["Zn", 0.7118, 0.0935, 0.2935], ["O", 0.6527, 0.5713, 0.2122], ["La", 0.3264, 0.5816, 0.9974], ["O", 0.4033, 0.5579, 0.6244], ["La", 0.8275, 0.9077, 0.0645], ["La", 0.8262, 0.6253, 0.285], ["O", 0.8055, 0.071, 0.4331], ["O", 0.2505, 0.4832, 0.8352], ["O", 0.6079, 0.1846, 0.598], ["O", 0.9709, 0.9018, 0.5838], ["La", 0.3239, 0.8757, 0.8005], ["La", 0.09, 0.7598, 0.9999], ["O", 0.4615, 0.2035, 0.7954], ["O", 1.0, 0.0929, 0.7541], ["O", 0.76, 0.2485, 0.2761], ["O", 0.3753, 0.3199, 0.9898], ["La", 0.1571, 0.6267, 0.7178], ["Zn", 0.2062, 0.2329, 0.4824], ["O", 0.0109, 0.8907, 0.1397], ["O", 0.4892, 0.2293, 0.2648], ["O", 0.2201, 0.6869, 0.1547], ["O", 0.5754, 0.0265, 0.3627], ["O", 0.2416, 0.7196, 0.8794], ["O", 0.0648, 0.1694, 0.5196], ["O", 0.468, 0.9546, 0.9065], ["Zn", 0.0555, 0.8367, 0.2844], ["La", 0.5308, 0.8928, 0.0833], ["Zn", 0.8296, 0.9794, 0.5717], ["O", 0.2403, 0.1648, 0.1787], ["La", 0.3447, 0.3389, 0.2012], ["La", 0.4611, 0.6331, 0.2654], ["La", 0.1576, 0.965, 0.5329], ["O", 0.8574, 0.2992, 0.575], ["O", 0.4542, 0.0685, 0.1072], ["O", 0.7454, 0.2124, 0.86], ["O", 0.9123, 0.0789, 0.9997], ["O", 0.6765, 0.917, 0.5623], ["O", 0.2533, 0.7927, 0.6182], ["La", 0.6276, 0.6235, 0.0075], ["Zn", 0.3563, 0.7044, 0.5314], ["La", 0.107, 0.3749, 0.9161], ["Zn", 0.8614, 0.1059, 0.8413], ["O", 0.4668, 0.713, 0.06], ["O", 0.9669, 0.6253, 0.1374], ["O", 0.4414, 0.4563, 0.3524], ["Zn", 0.6163, 0.227, 0.7662], ["O", 0.4685, 0.9329, 0.6668], ["O", 0.8035, 0.9908, 0.7414], ["O", 0.0314, 0.6006, 0.8882], ["O", 0.6409, 0.7363, 0.722], ["O", 0.7377, 0.8052, 0.2125], ["La", 0.8446, 0.6985, 0.7809], ["La", 0.6245, 0.5706, 0.5951], ["La", 0.8094, 0.3968, 0.8123], ["Zn", 0.9932, 0.23, 0.656], ["O", 0.9451, 0.464, 0.3554], ["O", 0.9448, 0.8391, 0.8856], ["O", 0.2944, 0.0933, 0.4628], ["O", 0.6825, 0.8237, 0.9603], ["O", 0.503, 0.5176, 0.9006], ["O", 0.6856, 0.4457, 0.4596], ["La", 0.0939, 0.0659, 0.0875], ["La", 0.9474, 0.4912, 0.5568], ["O", 0.1872, 0.9121, 0.3346], ["O", 0.9791, 0.6718, 0.6447], ["La", 0.3014, 0.4628, 0.4864], ["Zn", 0.1198, 0.2875, 0.2125], ["Zn", 0.6462, 0.0702, 0.5039], ["Zn", 0.5159, 0.3913, 0.0099], ["Zn", 0.9286, 0.5411, 0.0083], ["Zn", 0.9325, 0.7573, 0.5093], ["O", 0.7826, 0.707, 0.4584], ["O", 0.1936, 0.345, 0.3514]]}, "notes_on_the_results": {"known_limit": "Against 12 measured cases on GaN and SiC, ten of this method's conduction edges were within about 0.8 eV, as often high as low. MgO's was about 3 eV too low, and that of an oxide of Al and Ti 1.5 eV too high. So a change in the barrier for electrons between insulators was no better than predicting none. "}, "run_times": ["r²SCAN and HSE06 on the channel's crystal in our DFT code (4 atoms): 11 s on 16 vCPUs (Intel Xeon).", "melt, quench and vibrations of the glass with PET-MAD, 6 runs (108 atoms): 960 to 1,277 s each on 4 vCPUs (Intel Xeon).", "r²SCAN relaxation of the glass in our DFT code, 6 runs (108 atoms): 142 to 634 s each on 16 vCPUs (AMD EPYC).", "levels of the glass in our DFT code, once with HSE06 and twice with dielectric-dependent PBE0, 6 runs (108 atoms): 348 to 656 s each on 16 vCPUs (AMD EPYC, Intel Xeon).", "melt and quench of the insulator on the channel with PET-MAD, 10 runs (285 atoms): 551 to 1,093 s each on 16 vCPUs (Intel Xeon).", "r²SCAN relaxation of the stack in our DFT code, 10 runs (375 atoms): 330 to 702 s each on 16 vCPUs (AMD EPYC, Intel Xeon)."]}